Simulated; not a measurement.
{"material": "GaAs/Si₀.₀₃₁₂₅Ge₀.₈₄₃₇₅Sn₀.₁₂₅ on Ge(110)", "family": "junctions between semiconductors of different families", "design": {"substrate": "Ge", "face": "110", "first": "GaAs", "second": "Si0.03125Ge0.84375Sn0.125"}, "junction": "GaAs/Si₀.₀₃₁₂₅Ge₀.₈₄₃₇₅Sn₀.₁₂₅ on Ge(110)", "substrate": "Ge", "face": "110", "method": "VASP. Each layer is strained to the substrate's lattice and relaxed in r²SCAN+rVV10. Its band edges are HSE06's, plus the shift that spin–orbit coupling gives the valence edge in r²SCAN. A superlattice of the two, relaxed in r²SCAN, lines them up. An alloy's conduction edge is the centre of its lowest unfolded valley. Its valence edge comes from the centre of its cell's three top levels, split again by the standard three-band formula, with its parents' calculated splitting under this strain and the cell's own strength of spin–orbit coupling.", "check_against_measurements": {"summary": "Against 14 measured junctions between families, the barrier for holes missed by 0.38 eV on average and by up to 0.75. Ten have germanium or its tin alloy as one side, six of them from one laboratory, and all ten steps came out too large in size. Only two join a III–V to a II–VI, and both came out about 0.2 eV too small. The other two, with silicon and copper chloride, came out 0.6 eV too small, and silicon-rich layers were left out of these rules after that was seen. Ten were measured on (001), where the offset depends on the interface's make-up, and all were calculated on (110). Barriers for electrons missed by 0.34 on average, their changes were no better than predicting none, and the gaps weren't scored.", "properties": {"barrier for holes": {"bar": "missed, with values 0.38 eV off on average against a bar of 0.34, though its error in a change is 0.17 where predicting no change has 0.49", "least_change_taken_as_resolved": "0.65 eV"}}, "failed": {"barrier for electrons": "an error in a change of 0.34 eV, against a bar of 0.17 and 0.33 for predicting no change"}}, "limits": "The atoms are at rest and the interfaces abrupt. Each layer is taken as coherent and uniform, whether or not it could be grown so. This method's gaps are mostly too small, by up to about 0.3 eV in cubic III–V compounds, 0.5 in cubic II–VI ones and 0.9 in ZnO, so it can close a narrow gap that is really open. Real interfaces between families mix and dope each other, which is left out. Against the centre of the top levels in cells of 256 atoms, in r²SCAN without spin–orbit coupling, an alloy's valence edge was mostly within 0.04 eV, but up to 0.12 too low in alloys of very unlike anions, whose highest, partly localised level lay up to 0.18 above it. The small cell also mixes the valleys, so the conduction edge can lie 0.3 eV above the cell's lowest level, and is then uncertain by about 0.1.", "definition": "A barrier is the step in energy that a carrier meets in passing from the first layer into the second, as the mean of the superlattice's two interfaces. For electrons it is the second layer's conduction edge less the first's, and for holes the first layer's valence edge less the second's.", "barriers_eV": {"HSE06": {"electrons": -0.167, "holes": -0.836}, "HSE06 with spin–orbit coupling": {"electrons": -0.167, "holes": -0.831}}, "alignment_as_calculated": "of type I, with both carriers in the second layer, though its smaller barrier is near enough to zero for the method's error to change the type", "first_layer": {"material": "GaAs", "cell": "four atoms", "unstrained_a_by_Vegards_law_A": 5.651, "mean_strain_in_plane_percent": -0.02, "strain_along_growth_axis_percent": 0.01, "mean_tensile_stress_in_plane_GPa": -0.1, "mean_bond_lengths_A": {"Ga–As": 2.447}, "band_gap_eV": {"HSE06": 1.414, "HSE06 with spin–orbit coupling": 1.306}, "HSE06_valleys_above_conduction_edge_eV": {"Γ": [0.0], "L": [0.35, 0.35, 0.35, 0.35], "Δ": [0.62, 0.62, 0.62], "X": [0.65, 0.65, 0.65]}, "r2SCAN_splitting_of_top_two_valence_bands_eV": 0.001, "structure_before_relaxing": {"cell_A": [[3.995, 0.0, 0.0], [0.0, 5.65, 0.0], [0.0, 0.0, 3.996]], "symbols": ["Ga", "As", "Ga", "As"], "positions_A": [[0.0, 0.0, 0.999], [0.0, 1.412, 2.997], [1.998, 2.825, 2.997], [1.998, 4.238, 0.999]]}, "structure_after_relaxing": {"cell_A": [[3.995, 0.0, 0.0], [0.0, 5.65, 0.0], [0.0, 0.0, 3.996]], "symbols": ["Ga", "As", "Ga", "As"], "positions_A": [[0.0, 0.0, 0.999], [0.0, 1.412, 2.997], [1.998, 2.825, 2.997], [1.998, 4.238, 0.999]]}}, "second_layer": {"material": "Si0.03125Ge0.84375Sn0.125", "cell": "one special quasirandom structure of 32 atoms", "unstrained_a_by_Vegards_law_A": 5.754, "mean_strain_in_plane_percent": -1.81, "strain_along_growth_axis_percent": 1.09, "mean_tensile_stress_in_plane_GPa": -3.1, "mean_bond_lengths_A": {"Ge–Ge": 2.443, "Ge–Sn": 2.57, "Si–Ge": 2.412, "Sn–Sn": 2.684}, "band_gap_eV": {"HSE06": 0.412, "HSE06 with spin–orbit coupling": 0.308}, "HSE06_valleys_above_conduction_edge_eV": {"L": [0.34, 0.37, 0.0, 0.01], "Γ": [0.17], "Δ": [0.45, 0.45, 0.21], "X": [0.58, 0.53, 0.26]}, "splitting_of_top_two_valence_bands_from_its_parents_under_this_strain_eV": 0.123, "small_cells_own_highest_level_above_the_valence_edge_eV": 0.017, "structure_before_relaxing": {"cell_A": [[7.99, 0.0, 0.0], [0.0, 11.3, 0.0], [0.0, 0.0, 8.227]], "symbols": ["Ge", "Ge", "Ge", "Ge", "Ge", "Ge", "Ge", "Ge", "Ge", "Ge", "Ge", "Ge", "Ge", "Sn", "Sn", "Ge", "Ge", "Ge", "Ge", "Sn", "Ge", "Ge", "Ge", "Ge", "Ge", "Ge", "Ge", "Sn", "Ge", "Ge", "Ge", "Si"], "positions_A": [[0.0, 0.0, 1.028], [0.0, 1.412, 3.085], [1.998, 2.825, 3.085], [1.998, 4.238, 1.028], [0.0, 0.0, 5.142], [0.0, 1.412, 7.199], [1.998, 2.825, 7.199], [1.998, 4.238, 5.142], [0.0, 5.65, 1.028], [0.0, 7.062, 3.085], [1.998, 8.475, 3.085], [1.998, 9.888, 1.028], [0.0, 5.65, 5.142], [0.0, 7.062, 7.199], [1.998, 8.475, 7.199], [1.998, 9.888, 5.142], [3.995, 0.0, 1.028], [3.995, 1.412, 3.085], [5.993, 2.825, 3.085], [5.993, 4.238, 1.028], [3.995, 0.0, 5.142], [3.995, 1.412, 7.199], [5.993, 2.825, 7.199], [5.993, 4.238, 5.142], [3.995, 5.65, 1.028], [3.995, 7.062, 3.085], [5.993, 8.475, 3.085], [5.993, 9.888, 1.028], [3.995, 5.65, 5.142], [3.995, 7.062, 7.199], [5.993, 8.475, 7.199], [5.993, 9.888, 5.142]]}, "structure_after_relaxing": {"cell_A": [[7.99, 0.0, 0.0], [0.0, 11.3, 0.0], [0.0, 0.0, 8.226]], "symbols": ["Ge", "Ge", "Ge", "Ge", "Ge", "Ge", "Ge", "Ge", "Ge", "Ge", "Ge", "Ge", "Ge", "Sn", "Sn", "Ge", "Ge", "Ge", "Ge", "Sn", "Ge", "Ge", "Ge", "Ge", "Ge", "Ge", "Ge", "Sn", "Ge", "Ge", "Ge", "Si"], "positions_A": [[0.059, 0.111, 1.045], [0.011, 1.421, 3.117], [2.019, 2.829, 3.102], [2.023, 4.217, 1.046], [-0.028, -0.012, 5.12], [0.029, 1.395, 7.161], [1.999, 2.853, 7.177], [2.015, 4.195, 5.122], [0.076, 5.648, 1.149], [0.027, 7.058, 3.133], [2.001, 8.512, 3.11], [2.01, 9.991, 1.149], [0.005, 5.534, 5.04], [-0.057, 6.968, 7.17], [2.067, 8.608, 7.201], [2.006, 9.972, 5.042], [3.935, 0.131, 1.056], [3.987, 1.413, 3.118], [5.978, 2.743, 3.174], [5.983, 4.175, 1.054], [4.017, 0.006, 5.107], [3.97, 1.398, 7.161], [5.996, 2.76, 7.105], [5.975, 4.179, 5.108], [3.94, 5.727, 1.037], [3.972, 7.061, 3.117], [5.993, 8.434, 3.2], [5.979, 9.877, 1.033], [3.988, 5.615, 5.122], [4.033, 6.99, 7.155], [5.901, 8.501, 7.064], [5.974, 9.892, 5.119]]}}, "superlattice_before_relaxing": {"cell_A": [[7.99, 0.0, 0.0], [0.0, 11.3, 0.0], [0.0, 0.0, 32.437]], "symbols": ["Ga", "As", "Ga", "As", "Ga", "As", "Ga", "As", "Ga", "As", "Ga", "As", "Ga", "As", "Ga", "As", "Ga", "As", "Ga", "As", "Ga", "As", "Ga", "As", "Ga", "As", "Ga", "As", "Ga", "As", "Ga", "As", "Ga", "As", "Ga", "As", "Ga", "As", "Ga", "As", "Ga", "As", "Ga", "As", "Ga", "As", "Ga", "As", "Ga", "As", "Ga", "As", "Ga", "As", "Ga", "As", "Ga", "As", "Ga", "As", "Ga", "As", "Ga", "As", "Ge", "Ge", "Ge", "Ge", "Ge", "Ge", "Ge", "Ge", "Ge", "Ge", "Ge", "Ge", "Ge", "Sn", "Sn", "Ge", "Ge", "Ge", "Ge", "Sn", "Ge", "Ge", "Ge", "Ge", "Ge", "Ge", "Ge", "Sn", "Ge", "Ge", "Ge", "Si", "Ge", "Ge", "Ge", "Ge", "Ge", "Ge", "Ge", "Ge", "Ge", "Ge", "Ge", "Ge", "Ge", "Sn", "Sn", "Ge", "Ge", "Ge", "Ge", "Sn", "Ge", "Ge", "Ge", "Ge", "Ge", "Ge", "Ge", "Sn", "Ge", "Ge", "Ge", "Si"], "positions_A": [[7.99, 0.0, 0.999], [7.99, 1.412, 2.997], [1.998, 2.825, 2.997], [1.998, 4.238, 0.999], [7.99, 0.0, 4.995], [7.99, 1.412, 6.993], [1.998, 2.825, 6.993], [1.998, 4.238, 4.995], [7.99, 0.0, 8.992], [7.99, 1.412, 10.99], [1.998, 2.825, 10.99], [1.998, 4.238, 8.992], [7.99, 0.0, 12.988], [7.99, 1.412, 14.986], [1.998, 2.825, 14.986], [1.998, 4.238, 12.988], [7.99, 5.65, 0.999], [7.99, 7.062, 2.997], [1.998, 8.475, 2.997], [1.998, 9.888, 0.999], [7.99, 5.65, 4.995], [7.99, 7.062, 6.993], [1.998, 8.475, 6.993], [1.998, 9.888, 4.995], [7.99, 5.65, 8.992], [7.99, 7.062, 10.99], [1.998, 8.475, 10.99], [1.998, 9.888, 8.992], [7.99, 5.65, 12.988], [7.99, 7.062, 14.986], [1.998, 8.475, 14.986], [1.998, 9.888, 12.988], [3.995, 0.0, 0.999], [3.995, 1.412, 2.997], [5.993, 2.825, 2.997], [5.993, 4.238, 0.999], [3.995, 0.0, 4.995], [3.995, 1.412, 6.993], [5.993, 2.825, 6.993], [5.993, 4.238, 4.995], [3.995, 0.0, 8.992], [3.995, 1.412, 10.99], [5.993, 2.825, 10.99], [5.993, 4.238, 8.992], [3.995, 0.0, 12.988], [3.995, 1.412, 14.986], [5.993, 2.825, 14.986], [5.993, 4.238, 12.988], [3.995, 5.65, 0.999], [3.995, 7.062, 2.997], [5.993, 8.475, 2.997], [5.993, 9.888, 0.999], [3.995, 5.65, 4.995], [3.995, 7.062, 6.993], [5.993, 8.475, 6.993], [5.993, 9.888, 4.995], [3.995, 5.65, 8.992], [3.995, 7.062, 10.99], [5.993, 8.475, 10.99], [5.993, 9.888, 8.992], [3.995, 5.65, 12.988], [3.995, 7.062, 14.986], [5.993, 8.475, 14.986], [5.993, 9.888, 12.988], [0.059, 0.111, 17.03], [0.011, 1.421, 19.102], [2.019, 2.829, 19.087], [2.023, 4.217, 17.031], [7.963, 11.288, 21.105], [0.029, 1.395, 23.146], [1.999, 2.853, 23.163], [2.015, 4.195, 21.107], [0.076, 5.648, 17.134], [0.027, 7.058, 19.118], [2.001, 8.512, 19.096], [2.01, 9.991, 17.134], [0.005, 5.534, 21.025], [7.933, 6.968, 23.155], [2.067, 8.608, 23.186], [2.006, 9.972, 21.027], [3.935, 0.131, 17.041], [3.987, 1.413, 19.103], [5.978, 2.743, 19.159], [5.983, 4.175, 17.039], [4.017, 0.006, 21.092], [3.97, 1.398, 23.146], [5.996, 2.76, 23.09], [5.975, 4.179, 21.093], [3.94, 5.727, 17.022], [3.972, 7.061, 19.102], [5.993, 8.434, 19.185], [5.979, 9.877, 17.018], [3.988, 5.615, 21.107], [4.033, 6.99, 23.141], [5.901, 8.501, 23.049], [5.974, 9.892, 21.104], [0.059, 0.111, 25.255], [0.011, 1.421, 27.328], [2.019, 2.829, 27.313], [2.023, 4.217, 25.257], [7.963, 11.288, 29.331], [0.029, 1.395, 31.372], [1.999, 2.853, 31.388], [2.015, 4.195, 29.333], [0.076, 5.648, 25.36], [0.027, 7.058, 27.344], [2.001, 8.512, 27.321], [2.01, 9.991, 25.36], [0.005, 5.534, 29.251], [7.933, 6.968, 31.381], [2.067, 8.608, 31.411], [2.006, 9.972, 29.252], [3.935, 0.131, 25.267], [3.987, 1.413, 27.329], [5.978, 2.743, 27.384], [5.983, 4.175, 25.264], [4.017, 0.006, 29.317], [3.97, 1.398, 31.372], [5.996, 2.76, 31.316], [5.975, 4.179, 29.319], [3.94, 5.727, 25.248], [3.972, 7.061, 27.327], [5.993, 8.434, 27.411], [5.979, 9.877, 25.244], [3.988, 5.615, 29.333], [4.033, 6.99, 31.366], [5.901, 8.501, 31.275], [5.974, 9.892, 29.329]]}, "superlattice_after_relaxing": {"cell_A": [[7.99, 0.0, 0.0], [0.0, 11.3, 0.0], [0.0, 0.0, 32.437]], "symbols": ["Ga", "As", "Ga", "As", "Ga", "As", "Ga", "As", "Ga", "As", "Ga", "As", "Ga", "As", "Ga", "As", "Ga", "As", "Ga", "As", "Ga", "As", "Ga", "As", "Ga", "As", "Ga", "As", "Ga", "As", "Ga", "As", "Ga", "As", "Ga", "As", "Ga", "As", "Ga", "As", "Ga", "As", "Ga", "As", "Ga", "As", "Ga", "As", "Ga", "As", "Ga", "As", "Ga", "As", "Ga", "As", "Ga", "As", "Ga", "As", "Ga", "As", "Ga", "As", "Ge", "Ge", "Ge", "Ge", "Ge", "Ge", "Ge", "Ge", "Ge", "Ge", "Ge", "Ge", "Ge", "Sn", "Sn", "Ge", "Ge", "Ge", "Ge", "Sn", "Ge", "Ge", "Ge", "Ge", "Ge", "Ge", "Ge", "Sn", "Ge", "Ge", "Ge", "Si", "Ge", "Ge", "Ge", "Ge", "Ge", "Ge", "Ge", "Ge", "Ge", "Ge", "Ge", "Ge", "Ge", "Sn", "Sn", "Ge", "Ge", "Ge", "Ge", "Sn", "Ge", "Ge", "Ge", "Ge", "Ge", "Ge", "Ge", "Sn", "Ge", "Ge", "Ge", "Si"], "positions_A": [[7.969, 0.009, 0.945], [7.985, 1.331, 3.007], [2.007, 2.726, 2.986], [2.025, 4.15, 0.977], [7.993, -0.095, 4.993], [7.99, 1.323, 6.99], [1.998, 2.737, 6.976], [1.996, 4.158, 4.978], [7.99, -0.086, 8.993], [7.984, 1.326, 10.996], [1.998, 2.726, 10.977], [1.998, 4.145, 8.982], [7.999, -0.094, 12.997], [8.028, 1.371, 14.981], [1.997, 2.855, 15.047], [1.997, 4.14, 12.967], [7.972, 5.5, 1.067], [7.994, 6.964, 3.021], [2.0, 8.385, 3.012], [2.007, 9.953, 1.131], [7.994, 5.576, 5.027], [7.992, 6.977, 7.021], [1.997, 8.385, 7.009], [1.995, 9.786, 5.014], [7.99, 5.557, 9.005], [7.985, 6.976, 10.999], [1.997, 8.379, 10.979], [1.998, 9.803, 8.995], [8.0, 5.543, 12.984], [8.031, 7.018, 14.947], [1.994, 8.498, 15.01], [1.997, 9.803, 12.956], [4.011, 0.035, 0.974], [4.0, 1.326, 3.043], [5.984, 2.715, 3.041], [5.975, 4.106, 1.04], [3.993, -0.107, 5.012], [3.995, 1.322, 6.998], [5.992, 2.736, 6.98], [5.994, 4.171, 4.998], [3.995, -0.087, 8.998], [4.0, 1.326, 10.997], [5.991, 2.742, 10.958], [5.992, 4.149, 8.97], [3.986, -0.094, 12.994], [3.955, 1.371, 14.972], [5.992, 2.729, 14.937], [5.991, 4.145, 12.951], [4.029, 5.594, 0.935], [3.993, 6.966, 2.973], [5.991, 8.376, 2.958], [5.974, 9.866, 0.988], [3.992, 5.572, 4.99], [3.993, 6.975, 6.996], [5.993, 8.384, 6.974], [5.996, 9.789, 4.966], [3.995, 5.56, 8.994], [3.999, 6.975, 10.998], [5.992, 8.396, 10.963], [5.992, 9.802, 8.966], [3.984, 5.547, 12.995], [3.951, 7.019, 14.972], [5.993, 8.369, 14.944], [5.992, 9.8, 12.963], [0.076, 0.101, 17.088], [0.014, 1.507, 19.103], [2.007, 2.93, 19.102], [1.994, 4.295, 17.045], [7.959, 11.385, 21.113], [0.027, 1.488, 23.151], [1.996, 2.944, 23.183], [2.015, 4.275, 21.128], [0.077, 5.788, 17.062], [0.023, 7.168, 19.088], [1.998, 8.615, 19.083], [1.99, 9.917, 17.0], [0.001, 5.607, 20.976], [7.929, 7.05, 23.112], [2.063, 8.698, 23.174], [2.007, 10.077, 21.016], [3.915, 0.084, 17.063], [3.975, 1.497, 19.059], [5.978, 2.844, 19.12], [5.995, 4.276, 16.985], [4.018, 0.116, 21.079], [3.97, 1.494, 23.141], [5.997, 2.856, 23.108], [5.971, 4.247, 21.09], [3.917, 5.777, 17.097], [3.967, 7.166, 19.133], [5.989, 8.536, 19.236], [5.995, 9.88, 17.023], [3.989, 5.695, 21.113], [4.033, 7.08, 23.139], [5.901, 8.595, 23.075], [5.97, 9.994, 21.138], [0.059, 0.201, 25.253], [0.018, 1.512, 27.319], [2.021, 2.931, 27.323], [2.023, 4.314, 25.267], [7.958, 11.384, 29.314], [-0.008, 1.42, 31.38], [2.0, 2.822, 31.329], [2.021, 4.294, 29.353], [0.076, 5.749, 25.335], [0.036, 7.151, 27.325], [2.004, 8.616, 27.334], [2.011, 10.081, 25.358], [0.009, 5.646, 29.241], [7.887, 6.988, 31.429], [2.072, 8.567, 31.385], [2.011, 10.06, 29.292], [3.94, 0.218, 25.255], [3.983, 1.502, 27.314], [5.979, 2.828, 27.423], [5.984, 4.267, 25.293], [4.027, 0.104, 29.302], [4.008, 1.421, 31.386], [5.996, 2.853, 31.358], [5.983, 4.289, 29.352], [3.94, 5.82, 25.245], [3.968, 7.152, 27.318], [5.994, 8.512, 27.447], [5.983, 9.96, 25.278], [4.001, 5.726, 29.323], [4.101, 7.023, 31.396], [5.919, 8.613, 31.318], [5.977, 9.993, 29.35]]}, "run_times": ["r²SCAN+rVV10 relaxation of a strained layer in VASP, 2 runs (4 to 32 atoms): 59 to 2,357 s each on 16 vCPUs (AMD EPYC).", "r²SCAN and HSE06 levels of a strained layer in VASP, 2 runs (4 to 32 atoms): 190 to 3,689 s each on 16 vCPUs (AMD EPYC).", "r²SCAN levels of a strained layer, without and with spin–orbit coupling, in VASP, 2 runs (4 to 32 atoms): 41 to 1,298 s each on 16 vCPUs (AMD EPYC, Intel Xeon).", "r²SCAN relaxation of the superlattice in VASP (128 atoms): 2,522 s on 60 vCPUs (AMD EPYC)."]}